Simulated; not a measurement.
{"title": "Cd dissolved in NbC", "series": ["Cd in conducting carbides, between the sites", "Cd in conducting carbides, on a metal's site", "Cd in conducting carbides, on a non-metal's site", "Guests in NbC, between the sites", "Guests in NbC, on the C site", "Guests in NbC, on the Nb site"], "method": "Plane-wave PAW DFT in our DFT code, in a neutral periodic cell of the ideal crystal, of fixed size, at 0 K, with no zero-point energy or spin–orbit coupling. The learned potential PET-OMat-S 1.0 proposed starting structures, and gives none of the values. r²SCAN relaxed them with quicker settings: a 2×2×2 k-mesh, a smearing of 0.2 eV, coarser grids, larger cores for a host's late metals, and plane waves that fade out around 390 eV. r²SCAN's energies are single points at those structures, on a 5×5×5 mesh (interpolated from a coarser one) with that cutoff at 390 eV and a search for lower electronic and magnetic states, and are extrapolated from a smearing of 0.1 eV to none. PBEsol, RPBE and optB86b-vdW gave single points on the coarse mesh, with spin only where r²SCAN has moments and with those structures stretched to each one's own lattice, and take r²SCAN's correction for the mesh.", "definitions": "A solution energy is that of putting one guest atom in the crystal, and is positive where that costs energy. The guest comes from hexagonal close-packed Cd. A removed host atom goes to a reservoir at either of two limits. Each is where the host meets that pure element (body-centred cubic Nb; diamond) or, if that comes first, where the other element's vacancies cost nothing. Each method has its own limits, which are named as in r²SCAN. These are outer bounds, which ignore antisites, the host's other compounds and any that the guest would form. A relaxation volume is by how much the defect would swell a free crystal, from the cell's pressure. The strain energy is roughly what that swelling would take off the solution energy, and hasn't been taken off. A route's highest saddle includes the making of any vacancy, and so is its activation energy in equilibrium, along its easiest direction. Routes and sites that aren't listed aren't compared, and may be lower.", "known_errors": "These solution energies haven't been checked against measurements. Interstitials' barriers in compounds haven't been checked against measurements. In compounds, activation energies were on average 51% off the measured ones, and 9 of 10 were too high. That misses our mark for the values. In tests, a final mesh 1.6 times as dense moved 9 solution energies by 0.03 eV on average (0.9% of their size, and 0.06 eV at most). Cells of twice the size moved 15 solution energies by 0.05 eV on average (1.4% of their size, and 0.19 eV at most). VASP in our DFT code's place moved 9 solution energies by 0.01 eV on average (0.3% of their size, and 0.03 eV at most).", "doubts": ["Some of these results are doubtful; see the notes after them."], "host": {"name": "NbC", "structure": "rock salt", "space_group": "Fm-3m (225)", "r²SCAN lattice constants, Å": [4.482, 4.482, 4.482], "r²SCAN bulk modulus, GPa": 311, "supercell": "128 sites, at least 12.68 Å from their images", "formation energy, eV per atom": {"r²SCAN": -0.69, "PBEsol": -0.63, "RPBE": -0.61, "optB86b-vdW": -0.65}, "r²SCAN mean Bader charges, e": {"Nb": 1.85, "C": -1.85}, "r²SCAN chemical potentials, in eV from the pure elements'": {"Nb-rich (where C vacancies cost nothing)": {"Nb": -1.32, "C": -0.06}, "C-rich": {"Nb": -1.38, "C": 0.0}}}, "sites": {"on the Nb site": {"solution energy, eV": {"against pure Nb": {"r²SCAN": 5.29, "PBEsol": 5.59, "RPBE": 5.44, "optB86b-vdW": 5.47}, "Nb-rich (where C vacancies cost nothing)": {"r²SCAN": 3.97, "optB86b-vdW": 4.29}, "C-rich": {"r²SCAN": 3.9, "optB86b-vdW": 4.17}}, "agreement": "r²SCAN, PBEsol, RPBE and optB86b-vdW put its value against pure Nb from 5.29 to 5.59 eV, a spread of 6% of r²SCAN's value.", "in r²SCAN": {"guest's nearest atoms' distances, Å": {"C": [2.34, 2.34, 2.34, 2.35, 2.35, 2.36]}, "guest's Bader charge, e": 0.97, "guest's Bader volume, Å³": 12.2, "guest's moment, μB": 0.0, "relaxation volume, Å³": 4.1, "those distances in the perfect crystal, Å": {"C": [2.24, 2.24, 2.24, 2.24, 2.24, 2.24]}, "guest's distance from the site, Å": 0.02, "largest move of a host atom, Å": 0.11, "strain energy of the fixed cell, eV": 0.01, "atoms around the guest (x y z from it, Å)": "C 0.01 -2.34 0.01; C -2.34 0.01 0.01; C 0.01 0.01 -2.34; C 2.35 0.02 0.02; C 0.02 0.02 2.35; C 0.02 2.36 0.02; Nb -2.24 -2.24 0.03; Nb 0.03 -2.24 -2.24; Nb -2.24 0.03 -2.24; Nb 2.24 0.03 2.24; Nb 0.03 2.24 2.24; Nb 0.00 2.27 -2.22; Nb 2.27 0.00 -2.22; Nb -2.22 2.27 0.00; Nb 2.27 -2.22 0.00; Nb 2.25 2.25 0.03; Nb -2.22 0.00 2.28; Nb 0.00 -2.22 2.27"}}, "on the C site": {"solution energy, eV": {"against pure C": {"r²SCAN": 6.18, "PBEsol": 5.88, "RPBE": 6.04, "optB86b-vdW": 5.93}, "Nb-rich (where C vacancies cost nothing)": {"r²SCAN": 6.12, "optB86b-vdW": 5.81}, "C-rich": {"r²SCAN": 6.18, "optB86b-vdW": 5.93}}, "agreement": "r²SCAN, PBEsol, RPBE and optB86b-vdW put its value against pure C from 5.88 to 6.18 eV, a spread of 5% of r²SCAN's value.", "in r²SCAN": {"guest's nearest atoms' distances, Å": {"Nb": [2.53, 2.53, 2.53, 2.53, 2.53, 2.53], "C": [3.18, 3.18, 3.18, 3.18, 3.18, 3.18, 3.18, 3.18, 3.18, 3.18, 3.18, 3.18]}, "guest's Bader charge, e": -0.44, "guest's Bader volume, Å³": 16.4, "guest's moment, μB": 0.0, "relaxation volume, Å³": 15.8, "those distances in the perfect crystal, Å": {"Nb": [2.24, 2.24, 2.24, 2.24, 2.24, 2.24]}, "guest's distance from the site, Å": 0.0, "largest move of a host atom, Å": 0.29, "strain energy of the fixed cell, eV": 0.17, "atoms around the guest (x y z from it, Å)": "Nb -2.53 0.00 0.00; Nb 2.53 0.00 0.00; Nb 0.00 0.00 2.53; Nb 0.00 2.53 0.00; Nb 0.00 -2.53 0.00; Nb 0.00 0.00 -2.53; C 2.25 2.25 0.00; C -2.25 -2.25 0.00; C -2.25 0.00 -2.25; C -2.25 2.25 0.00; C 2.25 0.00 2.25; C 0.00 2.25 2.25; C -2.25 0.00 2.25; C 0.00 2.25 -2.25; C 2.25 0.00 -2.25; C 0.00 -2.25 -2.25; C 2.25 -2.25 0.00; C 0.00 -2.25 2.25"}}, "added, as an interstitial": {"solution energy, eV": {"r²SCAN": 10.24, "PBEsol": 9.8, "RPBE": 9.93, "optB86b-vdW": 9.93}, "agreement": "r²SCAN, PBEsol, RPBE and optB86b-vdW put it from 9.80 to 10.24 eV, a spread of 4% of r²SCAN's value.", "in r²SCAN": {"form": "The guest is on a site of C, 0.08 Å from its centre. An atom of C (2.2 Å from the guest) lies off the sites, 1.5 Å from an atom of C.", "guest's nearest atoms' distances, Å": {"C": [2.2], "Nb": [2.5, 2.51, 2.55, 2.56, 2.56, 2.6]}, "guest's Bader charge, e": -0.29, "guest's Bader volume, Å³": 15.5, "guest's moment, μB": 0.0, "relaxation volume, Å³": 23.2, "atoms around the guest (x y z from it, Å)": "C 1.08 -1.57 -1.09; Nb 0.02 0.07 2.50; Nb -2.50 0.07 -0.04; Nb 0.04 2.55 -0.05; Nb 2.55 0.09 -0.15; Nb 0.11 0.10 -2.56; Nb -0.20 -2.59 0.19; C 0.19 -2.20 -2.12; C 2.11 -2.21 -0.19; C -2.22 0.05 2.21; C 2.27 0.03 2.17; C -2.18 0.03 -2.28; C 0.04 2.28 2.20; C -2.21 2.28 -0.04; C -2.28 -2.23 -0.01; C 0.01 -2.23 2.28; C 2.29 2.28 -0.06; C 0.05 2.29 -2.30; C 2.39 0.10 -2.40", "strain energy of the fixed cell, eV": 0.36}}}, "compared": {"Nb-rich (where C vacancies cost nothing)": {"lowest of these sites": {"r²SCAN": "Nb site", "optB86b-vdW": "Nb site"}, "each route's highest saddle over the guest on its lowest site, eV": {"as an interstitial": {"r²SCAN": 9.49, "optB86b-vdW": 9.23}, "by Nb vacancies": {"r²SCAN": 6.75, "optB86b-vdW": 7.08}, "by C vacancies": {"r²SCAN": 5.12, "optB86b-vdW": 4.5}}, "lowest of these routes": {"r²SCAN": "by C vacancies", "optB86b-vdW": "by C vacancies"}}, "C-rich": {"lowest of these sites": {"r²SCAN": "Nb site", "optB86b-vdW": "Nb site"}, "each route's highest saddle over the guest on its lowest site, eV": {"as an interstitial": {"r²SCAN": 9.55, "optB86b-vdW": 9.35}, "by Nb vacancies": {"r²SCAN": 6.69, "optB86b-vdW": 6.96}, "by C vacancies": {"r²SCAN": 5.31, "optB86b-vdW": 4.88}}, "lowest of these routes": {"r²SCAN": "by C vacancies", "optB86b-vdW": "by C vacancies"}}}, "notes_on_the_results": {"doubts": ["In PBEsol and RPBE, unlike r²SCAN, this ideal crystal would gain by forming vacancies or its elements at any chemical potentials, so they have no values at the limits. In PBEsol that may come only from a slight distortion of the perfect supercell.", "The route as an interstitial has doubts, which its own record lists.", "The route by Nb vacancies has doubts, which its own record lists.", "The route by C vacancies has doubts, which its own record lists."]}, "run_times": ["r²SCAN relaxation of the perfect supercell, in our DFT code (128 atoms): 99 s on 16 vCPUs (AMD EPYC).", "r²SCAN single points at the full cutoff, on the fine mesh with a search for lower electronic states, and on the coarse mesh, in our DFT code (128 atoms): 658 s on 16 vCPUs (AMD EPYC).", "single points in PBEsol, RPBE, optB86b-vdW, in our DFT code (128 atoms): 96 s on 8 vCPUs (AMD EPYC).", "relaxations of a reference crystal or molecule in each functional, in our DFT code, 8 runs (1 to 8 atoms): 4 to 20 s each on 8 vCPUs (AMD EPYC, AMD EPYC 9755, Intel Xeon 6975P-C).", "a search for single sites' forms with the learned potential PET-OMat-S 1.0, which only proposes structures, 2 runs (128 atoms): 61 to 82 s each on 4 vCPUs (AMD EPYC).", "r²SCAN relaxations of one site, in our DFT code, 2 runs (128 atoms): 115 to 226 s each on 8 vCPUs (AMD EPYC 9755).", "r²SCAN single points at the full cutoff, on the fine mesh with a search for lower electronic states, and on the coarse mesh, in our DFT code, 6 runs (128 to 129 atoms): 27 to 41 s each on one H100.", "single points in PBEsol, RPBE, optB86b-vdW, in our DFT code, 3 runs (128 to 129 atoms): 10 to 24 s each on one H100.", "a search for forms and paths with the learned potential PET-OMat-S 1.0, which only proposes structures (129 atoms): 1,124 s on 8 vCPUs (AMD EPYC).", "a stretch of the search for the lowest path, which is many r²SCAN relaxations and elastic bands, in our DFT code (129 atoms): 125 s on one H100."]}